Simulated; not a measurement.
{"formula": "Bi2Se3", "space_group": "R-3m", "property": "the elastic constants, and the bulk, shear and Young's moduli, in HSE06+D3", "method": {"name": "small strains in HSE06, starting from the crystal as relaxed in HSE06+D3", "program": "dft", "run_in": "HSE06+D3", "as_run": ["The DFT code strained the relaxed crystal in HSE06+D3. Its stresses are corrected for a coarse k-mesh by runs of r²SCAN+rVV10."], "by_quantity": ["bulk modulus: HSE06+D3, Hill's mean"], "in_general": "The crystal is relaxed in HSE06, with D3 dispersion if its ground state is in HSE06+D3 or has layers, chains or molecules, and strained slightly along each independent direction, in its magnetic order. Each cell's atoms are relaxed on a coarse k-mesh, and r²SCAN's change of stress on a fine one corrects for that, except in magnetic, correlated or nearly gapless insulators. The moduli are Hill's means at 0 K. The DFT code relaxes the crystal and each strained cell's atoms, and gives the stresses. Our own scripts combine them and fit the constants."}, "notes": ["The DFT code strained the relaxed crystal in HSE06+D3. Its stresses are corrected for a coarse k-mesh by runs of r²SCAN+rVV10."], "structure": {"cell": {"a": 4.091, "c": 28.201}, "sites": [["Bi", "6c", 0, 0, 0.4009], ["Se", "3a", 0, 0, 0], ["Se", "6c", 0, 0, 0.211]], "relaxed_in": "HSE06+D3", "starting_structure": "a measured one from the Crystallography Open Database"}, "values": {"bulk_modulus_in_HSE06+D3_in_GPa": 46, "shear_modulus_in_HSE06+D3_in_GPa": 27, "Young's_modulus_in_HSE06+D3_in_GPa": 67}, "notes_on_the_results": {"notes": ["Elastic constants in GPa (atoms relaxed under strains of about 1%, x along a and y in the plane of a and b): C₁₁ = 98.2, C₁₂ = 27.3, C₁₃ = 29.9, C₃₃ = 55.1, C₄₄ = 30.2, C₁₄ = −15.8.", "A polycrystal, by Hill's mean: bulk modulus 45.7 GPa, shear modulus 26.7 GPa, Young's modulus 67.1 GPa, Poisson's ratio 0.26.", "Held at the hybrid's lattice and not its own, and with its atoms relaxed, r²SCAN+rVV10 gives a bulk modulus of 55.8 GPa and a shear modulus of 29.0 GPa."]}, "run_times": {"this_calculation": ["r²SCAN+rVV10 relaxation in a fixed cell for the elastic constants, 5 runs (5 atoms, 17×17×17 k-mesh): from 71 s (4 steps) to 7.6 min (5 steps) on 16 vCPUs (Intel Xeon), summing to 21 min.", "HSE06+D3 relaxation in a fixed cell for the elastic constants, 4 runs (5 atoms, 64 k-points): from 2.1 min to 3.4 min (both of those: 5 steps) on 16 vCPUs (Intel Xeon), summing to 10 min.", "r²SCAN+rVV10 single point for the elastic constants, 4 runs (5 atoms, 64 k-points): 7 to 9 s each on 4 vCPUs (Intel Xeon), summing to 31 s.", "r²SCAN+rVV10 single point for the elastic constants, 4 runs (5 atoms, 17×17×17 k-mesh): 45 s to 1.7 min each on 16 vCPUs (Intel Xeon), summing to 5.4 min.", "Together these used 9.8 vCPU-hours."]}}